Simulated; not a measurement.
{"formula": "Ag3AuSeS", "space_group": "I2_13", "property": "point defect", "of": {"defect": "Ag vacancy", "site": ["Ag", "12b", 0.8633, 0, 0.25]}, "method": {"name": "HSE06 supercell at one k-point, with the atoms held where r²SCAN left them after a search in PBEsol, and corrected for its size", "program": "VASP 6.6.1, with our DFT code for the band gap and the permittivities, and pydefect 0.10.1 for the correction"}, "notes": ["A shallow level's depth isn't the hybrid's own, since the model takes its mass and permittivity from the study in r²SCAN.", "The remaining notes are on the crystal's structure and ground state.", "r²SCAN puts Cu's and Ag's filled d levels too high, so such a compound's gap is typically 0.6 to 1.1 eV too narrow, and can close."], "caution": "Some of these results are doubtful; see the notes after them.", "structure": {"cell": {"a": 9.905}, "sites": [["Ag", "12b", 0.3694, 0, 0.25], ["Ag", "12b", 0.8633, 0, 0.25], ["Au", "8a", 0.1245, 0.1245, 0.1245], ["Se", "8a", 0.4808, 0.4808, 0.4808], ["S", "8a", 0.2622, 0.2622, 0.2622]], "relaxed_in": "r²SCAN", "starting_structure": "a calculated one from the Materials Project"}, "values": {"host_band_gap_eV": 1.0, "stable_charges": [0, -1], "transition_levels": [{"charges": "0/-1", "above_valence_band_eV": 0.03, "below_conduction_band_eV": 0.97, "kind": "shallow acceptor"}]}, "ground_state": {"method": "r²SCAN", "program": "our DFT code", "energy_above_hull_meV_per_atom": 5, "magnetic_order": "none"}, "notes_on_the_results": {"notes": ["Charges from +1 to −1 were calculated, in a supercell of 48 atoms whose images lie 9.9 Å apart. There, at one mean-value k-point, away from Γ, VASP relaxed ten defect structures with PBEsol, and then, with r²SCAN, the best at each charge that the defect held. A relaxation stops, often at its first step in the second functional, once it is predicted to gain under 4 meV more in the first or 8 meV in the second, and that gain is counted. One that runs out of steps may have up to 50 meV left. The size correction (after Kumagai and Oba) uses a static permittivity of 21, from our DFT code's perturbation theory with r²SCAN. That functional gives this crystal a direct gap of only 0.49 eV, so the permittivity is a rough one, from a coarse k-mesh that avoids the points of high symmetry. Of two sites it is on the one that is lowest at a charge of −1, by 0.01 eV in PBEsol. Its other charges were started only there, and on another site its levels may differ.", "VASP then ran HSE06 on two of the defect's structures and on the perfect cell, with the atoms held. Those are the states that were stable in r²SCAN or might become so, and the hybrid hasn't tested any other charge. The valence-band top is the perfect cell's highest level, moved by r²SCAN's step from its k-point to the true top, and the gap of 1.0 eV is HSE06's by our DFT code. These values leave out spin–orbit coupling, which widens the ground state's gap by 0.02 eV.", "As the Fermi level rises through the gap, the defect's charge goes from 0 to −1. (0/−1) is shallow: no deeper state of its hole was found, and a hydrogen-like model with a calculated band mass of 0.98 free-electron masses binds it by roughly 0.032 eV. No positive state was found to be stable in the gap.", "Counting from the valence-band top, the study from r²SCAN's energies, in the same gap, has (0/−1) shallow, about 0.032 eV from the valence-band top by a hydrogen-like model.", "At a charge of −1, its 2 nearest S (at first 2.67 Å away) move about 0.1 Å outwards, its 2 nearest Se (at first 2.92 Å away) move about 0.1 Å inwards, its 4 nearest Ag (at first 3.01 to 3.06 Å away) move about 0.1 Å inwards, and its 2 nearest Au (at first 3.12 Å away) move by under 0.05 Å on average.", "In HSE06 some of the charge is in a band at a charge of 0, so that state is left out.", "These further numbers aren't settled. A state at a charge of 0 isn't counted, since some of the charge is in a band. If it is counted, then by HSE06's own states, at 0 and −1, (0/−1) lies 0.06 eV above the valence-band top. The energy of so spread a hole depends on the cell. At its one k-point, the perfect crystal's highest filled level lies 0.19 eV below the valence-band top, and the hole gains up to 0.13 eV by exchange with itself."], "on_the_method": {"known_error": "This sort of defect wasn't checked systematically, but donors' levels deeper than 0.1 eV were 0.3 eV from measured ones on average, and anion vacancies' 0.5 eV."}}, "run_times": {"this_property": ["Our DFT code, HSE06 single point with band energies (24 atoms, 32 k-points, bands at 1 k-point): 2.5 min on 32 vCPUs (Intel Xeon).", "Our DFT code, r²SCAN single point with band energies (24 atoms, 32 k-points, bands at 4 k-points): 40 s on 4 vCPUs (Intel Xeon).", "Our DFT code, r²SCAN DFPT permittivity and Born charges with their ground state (24 atoms, 3×3×3 k-mesh): 20 min on 16 vCPUs (Intel Xeon).", "Our DFT code, r²SCAN DFPT Γ-point phonons with their ground state (24 atoms, 3×3×3 k-mesh): 68 min on 16 vCPUs (AMD EPYC).", "pydefect, finite-size charge corrections, 10 runs: 2 to 3 s each on 4 vCPUs (AMD EPYC), summing to 21 s.", "Its runs, timed or not, include those on the perfect crystal, and the semilocal search for the defect's structures."]}}